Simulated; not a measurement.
{"formula": "In3Ta3O6(BO3)2", "space_group": "P-62m", "property": "dielectric response", "method": {"name": "r²SCAN perturbation theory, at 0 K", "program": "dft", "known_error": "In our tests against measurements, in r²SCAN, electronic permittivities over 5, in transition metals' compounds, were typically 16% too high (12 crystals)."}, "notes": ["The indices and the reflectance, at normal incidence, hold well below the gap and above the vibrations, and the polarisability is by Clausius and Mossotti's relation. A single permittivity is a mean over directions, and the single index and the reflectance follow from the mean electronic permittivity. The principal indices are listed lowest first, and the birefringence is their spread.", "Tensors have x along a and y in the plane of a and b, and a Born tensor is that of the atom at its site's listed position, with a row for each direction of the field. An element's sites are numbered in the structure's order.", "The listed frequencies are harmonic, at Γ and transverse, with each degenerate set given once, and a negative one is imaginary. Stability away from Γ wasn't calculated.", "The values leave out spin–orbit coupling.", "The remaining notes are on the crystal's structure and ground state.", "The gap in r²SCAN is typically 20 to 30% too narrow, by our tests."], "structure": {"cell": {"a": 8.85, "c": 3.94}, "sites": [["In", "3f", 0.393, 0, 0], ["Ta", "3g", 0.7522, 0, 0.5], ["B", "2d", "1/3", "2/3", 0.5], ["O", "3f", 0.7414, 0, 0], ["O", "3g", 0.1772, 0, 0.5], ["O", "6k", 0.1917, 0.6909, 0.5]], "relaxed_in": "r²SCAN", "starting_structure": "a calculated one from the Open Quantum Materials Database"}, "values": {"static_permittivity": null, "electronic_permittivity": 5.37, "ionic_permittivity": null, "refractive_index": 2.32, "principal_refractive_indices": [2.3, 2.3, 2.354], "birefringence": 0.054, "reflectance_below_the_gap": 0.158, "electronic_polarisability_Å3_per_formula_unit": 37.9, "static_permittivity_tensor": null, "electronic_permittivity_tensor": [[5.29, 0, 0], [0, 5.29, 0], [0, 0, 5.54]], "born_charges_e": [{"site": "In", "mean": 2.29, "tensor": [[2.76, 0, 0], [0, 1.64, 0], [0, 0, 2.48]]}, {"site": "Ta", "mean": 7.84, "tensor": [[7.49, 0, 0], [0, 7.23, 0], [0, 0, 8.79]]}, {"site": "B", "mean": 3.1, "tensor": [[4.34, 0.23, 0], [-0.23, 4.34, 0], [0, 0, 0.63]]}, {"site": "O1", "mean": -3.38, "tensor": [[-1.58, 0, 0], [0, -1.79, 0], [0, 0, -6.78]]}, {"site": "O2", "mean": -3.12, "tensor": [[-2.08, 0, 0], [0, -5.43, 0], [0, 0, -1.85]]}, {"site": "O3", "mean": -2.85, "tensor": [[-4.73, 0.52, 0], [0.79, -2.28, 0], [0, 0, -1.53]]}], "infrared_active_frequencies_cm-1": [-70, 57, 62, 67, 141, 213, 265, 270, 280, 295, 371, 490, 599, 628, 666, 771, 1200, 1274], "permittivity_that_each_adds": null, "other_optical_frequencies_cm-1": [30, 40, 47, 49, 132, 141, 179, 194, 196, 208, 226, 242, 257, 315, 434, 471, 613, 666, 1032, 1056], "highest_polar_longitudinal_frequency_cm-1": 1333}, "ground_state": {"method": "r²SCAN", "program": "dft", "energy_above_hull_meV_per_atom": 117, "magnetic_order": "none"}, "notes_on_the_results": {"notes": ["The static permittivity is too unsure to count as a result. A vibration at Γ is imaginary, at 70i cm⁻¹, so in r²SCAN the crystal would distort, unless zero-point motion or heat holds it. The ions' response holds only at a minimum. Moving the atoms along the vibration at 70i cm⁻¹ would lower the space group to P31m. From the electrons and the real vibrations alone, the static permittivity would be 71.3 in the plane of a and b and 28.5 along c, with a mean of 57.0. That leaves out a polar vibration that came out imaginary or at zero, so a real crystal's value may be far higher for a field along that vibration's dipole.", "The lowest optical vibration's kinetic energy is 72% O and 12% In, and the highest one's 64% B and 36% O.", "By site, the lowest vibration's kinetic energy is 42% O3, 16% O2, 14% O1 and 12% In."]}, "run_times": {"this_property": ["r²SCAN DFPT Γ-point phonons, permittivity and Born charges with their ground state (20 atoms, 63 k-points, further k-points of its own for the field's response): 1.9 min on 16 vCPUs (Intel Xeon)."]}}